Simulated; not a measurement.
{"subject": "a clean grain boundary", "material": "Cu (fcc)", "boundary": "Σ39 (111) twist boundary", "method": "Plane-wave PAW DFT in our DFT code, at 0 K, without vibrations or spin–orbit coupling. The cell is a periodic bicrystal of 169 atoms, with two equivalent boundaries about 14 Å apart. r²SCAN relaxed its atoms (to 0.01 eV/Å, from a shaken start in place of the program's test for saddles) and its third vector, with the other two held at r²SCAN's bulk lattice. The boundary's energy is the bicrystal's excess over the perfect crystal, on the same k-points in the plane. The work of separation is the energy to part one boundary into two faces in the same repeat, so it has no plastic work and no larger reconstruction. The faces are as the cut leaves them, and may keep part of the boundary. r²SCAN relaxed the faces on a coarser mesh, and their energy is on the bicrystal's. The values in PBEsol and RPBE are single points on r²SCAN's structures, scaled evenly to each method's own bulk volume. The bicrystal's mesh has 50 k-points, a Gaussian smearing of 0.15 eV is extrapolated to none, and the smooth cutoff's middle is 450 eV in r²SCAN, 450 eV in PBEsol and 450 eV in RPBE. The search for lower electronic states was on for these energies.", "search": "Potentials only proposed the structures. 1,010 trials, many with annealing, varied the grains' slide and the boundary's number of atoms, in one coincidence cell alone. Most ran on the learned potential NEP89, and the learned potential PET-MAD ranked the best. The first two searches, which were independent, ended on the same energy. r²SCAN relaxed 4 candidates, and this is the lowest that ended soundly, or the simplest within 0.003 J/m² plus 0.7% of it. The cut is the weakest that the potential found among 124 flat and wavy ones.", "lab_check": "This sort missed its lab check, of clean boundaries in metals. The median of three of our higher-energy boundaries stood for a polycrystal. The energies were measured hot, and ours are at 0 K. Works of separation are unchecked.", "our_tests": "These are of samples from all our crystals. Of 62 boundaries searched again, about three times as long and from other seeds, 4 fell by 3 to 5% in energy and no other by over 1%. In 30, grains 1.7 times as thick changed the energy by 1.3% on average (at most 6.5%), and the excess volume by 0.03 Å (10% of its mean). Relaxing 13 again, with no symmetry and the program's own tolerances and test for saddles, left 12 within 0.5%, while one grain of the other transformed. On six, VASP's r²SCAN was within 3% of our DFT code's in the work of separation, and in the energy within 4%, or 0.003 J/m² for a twin of 0.02.", "geometry": {"disorientation_deg": 32.2, "lower_grain's_directions": {"x": "[7-5-2]", "y": "[13-4]"}, "r²SCAN_lattice_constants_A": [3.576, 3.576, 3.576], "in_series": ["twist on (111), at 32.2° (the twist angle)"]}, "boundary_energy_J_m2": {"r²SCAN": 0.41, "PBEsol": 0.424, "RPBE": 0.336}, "work_of_separation_J_m2": {"r²SCAN": 2.74, "PBEsol": 2.87, "RPBE": 1.91}, "agreement": "The methods agree on the sign of the boundary's energy, and span 21% of r²SCAN's value. The methods agree on the sign of the work of separation, and span 35% of r²SCAN's value.", "r²SCAN_form": {"about": "A bond joins atoms within 3.05 Å. An atom is disturbed if its nearest shells, of twelve or more atoms, lie, as a root mean square, over a tenth of the shortest bond from their places in either grain. A hole's radius is the distance from its middle to the nearest nucleus. Counts are for one boundary.", "excess_volume_A3_per_A2": 0.12, "repeat_in_coincidence_cells": 1, "repeat's_area_A2": 72.0, "the_boundary's_plane_is": "no mirror or glide plane", "disturbed_atoms_per_nm2": 36.1, "net_bonds_missing_per_nm2": 6.9, "bonds_cut_in_separation_per_nm2": 47.2, "shortest_distances_A": {"bicrystal": {"Cu–Cu": 2.34}, "bulk": {"Cu–Cu": 2.53}}, "roomiest_hole's_radius_A": {"bicrystal": 1.79, "bulk": 1.79}}, "r²SCAN_sites": {"about": "The 12 most disturbed of the boundary's unlike sites, and then the bulk's.", "columns": ["element", "height_over_the_boundary_A", "in_each_repeat", "bonds", "shortest_bond_A", "mean_bond_A", "voronoi_volume_A3", "bader_charge_e"], "rows": [["Cu", 1.1, 2, 11, 2.38, 2.53, 11.8, 0.0], ["Cu", 1.14, 2, 11, 2.35, 2.55, 11.9, 0.0], ["Cu", 1.16, 2, 10, 2.34, 2.5, 11.9, 0.01], ["Cu", 1.11, 2, 12, 2.36, 2.58, 11.8, 0.0], ["Cu", 1.07, 2, 12, 2.48, 2.56, 11.7, 0.0], ["Cu", 1.07, 2, 12, 2.4, 2.56, 11.7, -0.01], ["Cu", 1.12, 2, 11, 2.35, 2.54, 11.9, 0.0], ["Cu", 1.08, 2, 12, 2.4, 2.56, 11.7, 0.0], ["Cu", 1.08, 2, 12, 2.41, 2.56, 11.7, 0.0], ["Cu", 1.08, 2, 12, 2.38, 2.56, 11.7, 0.0], ["Cu", 1.04, 2, 12, 2.47, 2.54, 11.6, -0.01], ["Cu", 1.06, 2, 12, 2.44, 2.55, 11.7, -0.01], ["Cu", "bulk", null, 12, 2.53, 2.53, 11.4, 0.0]]}, "r²SCAN_other_forms": [{"repeat_in_coincidence_cells": 1, "boundary_energy_J_m2": 0.446, "excess_volume_A3_per_A2": 0.12}, {"repeat_in_coincidence_cells": 1, "boundary_energy_J_m2": 0.464, "excess_volume_A3_per_A2": 0.14}], "r²SCAN_structure": {"about": "The relaxed bicrystal, in Cartesian Å. One boundary lies at z = 13.55, and the other at about -1.", "cell": [[7.895, 4.558, 0.0], [-7.895, 4.558, 0.0], [-0.001, 3.898, 27.072]], "atoms": ["Cu -0.91 3.66 0.03", "Cu -1.53 6.15 0.03", "Cu 1.56 2.97 0.05", "Cu 0.32 7.90 0.05", "Cu 2.73 7.20 0.06", "Cu -2.77 1.89 0.06", "Cu 3.35 4.77 0.06", "Cu 3.89 2.29 0.07", "Cu -5.78 5.04 0.07", "Cu 5.81 3.99 0.09", "Cu -0.33 1.28 0.10", "Cu -3.29 4.40 0.12", "Cu 0.88 5.41 0.14", "Cu 4.35 3.68 2.13", "Cu -2.32 3.32 2.13", "Cu 0.11 2.64 2.13", "Cu 2.52 1.92 2.13", "Cu -7.19 4.73 2.13", "Cu -0.53 5.08 2.14", "Cu -1.10 7.53 2.14", "Cu -2.94 5.80 2.14", "Cu 3.74 6.14 2.14", "Cu 1.32 6.84 2.14", "Cu 1.93 4.38 2.14", "Cu 6.17 5.43 2.14", "Cu -4.75 4.03 2.14", "Cu -1.93 4.73 4.20", "Cu 1.11 1.58 4.20", "Cu -1.31 2.28 4.20", "Cu -0.71 8.94 4.20", "Cu -3.74 2.98 4.20", "Cu 2.94 3.33 4.20", "Cu 1.72 8.24 4.20", "Cu 0.51 4.03 4.20", "Cu -2.53 7.19 4.20", "Cu -4.35 5.43 4.20", "Cu 4.76 5.08 4.20", "Cu 2.33 5.78 4.20", "Cu -0.10 6.48 4.20", "Cu -0.91 3.68 6.26", "Cu -1.52 6.14 6.26", "Cu 1.52 2.98 6.26", "Cu 0.30 7.89 6.26", "Cu -0.30 1.23 6.26", "Cu -3.95 6.84 6.26", "Cu -5.77 5.08 6.26", "Cu -2.13 8.59 6.26", "Cu -3.34 4.38 6.26", "Cu 3.34 4.73 6.26", "Cu 2.73 7.19 6.26", "Cu 5.16 6.49 6.26", "Cu 0.91 5.43 6.27", "Cu -2.33 3.33 8.33", "Cu 0.71 9.29 8.33", "Cu 3.74 6.14 8.33", "Cu -2.94 5.79 8.33", "Cu 6.17 5.43 8.33", "Cu -0.51 5.08 8.33", "Cu 0.10 2.63 8.33", "Cu -5.37 6.49 8.33", "Cu -3.54 8.24 8.33", "Cu -4.76 4.03 8.33", "Cu 1.93 4.38 8.33", "Cu -1.11 7.54 8.33", "Cu 1.31 6.84 8.33", "Cu -1.93 4.74 10.39", "Cu 1.73 8.24 10.39", "Cu 4.75 5.09 10.39", "Cu 2.94 3.32 10.39", "Cu 4.15 7.54 10.39", "Cu -1.32 2.28 10.39", "Cu -6.79 6.15 10.39", "Cu 0.53 4.04 10.39", "Cu -2.52 7.20 10.39", "Cu -0.70 8.94 10.39", "Cu -0.11 6.47 10.40", "Cu 2.32 5.80 10.40", "Cu -4.35 5.43 10.40", "Cu -0.88 3.70 12.39", "Cu 3.29 4.71 12.41", "Cu 0.33 7.84 12.43", "Cu 2.09 9.69 12.43", "Cu -2.12 8.64 12.46", "Cu -3.89 6.83 12.46", "Cu -3.35 4.35 12.47", "Cu 2.77 7.22 12.47", "Cu 5.16 6.48 12.47", "Cu -0.32 10.33 12.48", "Cu -1.56 6.15 12.48", "Cu 1.53 2.97 12.50", "Cu 0.91 5.45 12.50", "Cu -1.72 10.17 14.59", "Cu 4.34 7.40 14.60", "Cu -7.16 6.33 14.61", "Cu -2.92 5.32 14.62", "Cu 1.32 4.23 14.62", "Cu 1.88 6.67 14.63", "Cu -0.48 5.97 14.63", "Cu -2.34 7.68 14.63", "Cu -4.81 7.04 14.64", "Cu 2.57 9.09 14.66", "Cu 0.08 8.49 14.67", "Cu 3.79 4.95 14.69", "Cu -1.14 3.50 14.71", "Cu -0.91 7.38 16.70", "Cu 3.96 8.79 16.70", "Cu 3.33 6.34 16.70", "Cu -5.77 5.97 16.70", "Cu -3.35 6.68 16.70", "Cu -0.31 9.85 16.70", "Cu 5.76 7.02 16.70", "Cu -2.72 9.13 16.71", "Cu 0.91 5.63 16.71", "Cu 0.31 3.17 16.71", "Cu 1.52 8.08 16.71", "Cu -5.16 8.44 16.71", "Cu -1.52 4.94 16.71", "Cu -4.35 5.63 18.77", "Cu 1.11 9.49 18.77", "Cu -1.93 6.33 18.77", "Cu -1.31 8.79 18.77", "Cu 2.94 7.74 18.77", "Cu 2.33 5.28 18.77", "Cu -3.74 8.08 18.77", "Cu 4.75 5.98 18.77", "Cu -0.71 11.24 18.77", "Cu 0.51 7.03 18.77", "Cu 5.37 8.43 18.77", "Cu -0.10 4.58 18.77", "Cu -6.17 7.38 18.77", "Cu -1.72 10.19 20.83", "Cu 1.92 6.68 20.83", "Cu 2.53 9.14 20.83", "Cu -2.94 5.28 20.83", "Cu 0.10 8.44 20.83", "Cu -2.33 7.73 20.83", "Cu 0.71 10.89 20.83", "Cu -0.51 5.98 20.83", "Cu 1.31 4.23 20.83", "Cu 6.78 8.08 20.83", "Cu -4.15 9.49 20.83", "Cu -4.75 7.04 20.83", "Cu 4.35 7.38 20.83", "Cu 1.52 8.08 22.89", "Cu -1.52 4.93 22.89", "Cu -2.73 9.13 22.89", "Cu -0.91 7.39 22.89", "Cu -5.18 8.44 22.89", "Cu 2.14 10.55 22.90", "Cu -0.31 9.84 22.89", "Cu -7.59 7.72 22.90", "Cu 3.35 6.33 22.90", "Cu 3.93 8.79 22.90", "Cu 5.77 7.04 22.90", "Cu 0.91 5.63 22.90", "Cu -3.33 6.67 22.90", "Cu 1.14 9.51 24.89", "Cu -3.79 8.06 24.91", "Cu -0.08 4.53 24.93", "Cu 5.33 8.48 24.94", "Cu -3.09 10.53 24.96", "Cu 2.34 5.33 24.97", "Cu 0.47 7.04 24.97", "Cu -1.88 6.35 24.97", "Cu -1.33 8.78 24.98", "Cu 2.92 7.70 24.98", "Cu -0.73 11.24 24.99", "Cu 3.56 10.18 25.00", "Cu -6.18 7.40 25.01"]}, "run_times": ["search for the boundary's low forms, on the learned potential NEP89 (in LAMMPS) and the learned potential PET-MAD, 2 runs: 730 to 734 s each on 16 vCPUs (AMD EPYC).", "r²SCAN relaxation of the bulk, in our DFT code (1 atoms): 13 s on 16 vCPUs (AMD EPYC).", "r²SCAN relaxation of one form of the boundary, with single points of it and of the perfect crystal, in our DFT code, 4 runs (156 to 169 atoms): 471 to 1,060 s each on 32 vCPUs (AMD EPYC, Intel Xeon).", "r²SCAN single points of the bicrystal and the perfect crystal, in our DFT code, 3 runs (156 to 169 atoms): 983 to 3,954 s each on 32 vCPUs (AMD EPYC, Intel Xeon).", "search for the weakest cut, on the learned potential PET-MAD (169 atoms): 127 s on 16 vCPUs (AMD EPYC).", "r²SCAN relaxation and single point of the cleaved cell, in our DFT code (169 atoms): 2,380 s on 32 vCPUs (AMD EPYC).", "PBEsol relaxation of the bulk, in our DFT code (1 atoms): 12 s on 16 vCPUs (AMD EPYC).", "PBEsol single points of the bicrystal and the perfect crystal, in our DFT code (169 atoms): 728 s on 32 vCPUs (AMD EPYC).", "PBEsol single point of the cleaved cell, in our DFT code (169 atoms): 3,315 s on 32 vCPUs (Intel Xeon).", "RPBE relaxation of the bulk, in our DFT code (1 atoms): 13 s on 16 vCPUs (AMD EPYC).", "RPBE single points of the bicrystal and the perfect crystal, in our DFT code (169 atoms): 2,190 s on 32 vCPUs (Intel Xeon).", "RPBE single point of the cleaved cell, in our DFT code (169 atoms): 913 s on 32 vCPUs (AMD EPYC)."]}